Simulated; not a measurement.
{"formula": "Pd12PtBi3", "space_group": "P4/mmm", "property": "plasma frequency and Fermi velocity", "method": {"name": "r²SCAN", "program": "The DFT code and BoltzTraP2 26.3.1", "known_error": "In our tests on 28 metals, its plasma frequencies missed the measured ones by 13% in the median and were mostly too high, most of all in the magnets Fe and FeSn, at 1.7 and 2.6 times the measured."}, "notes": ["BoltzTraP2 interpolated the bands from 540 irreducible k-points. The sums over the Fermi surface are at 300 K, without spin–orbit coupling. The plasma frequency is Drude's, unscreened. All electrons are taken to have one mean free path λ, which isn't calculated. Correlations that make electrons heavier are left out."], "structure": {"cell": {"a": 4.047, "c": 16.272}, "sites": [["Pd", "1a", 0, 0, 0], ["Pd", "1b", 0, 0, 0.5], ["Pd", "2g", 0, 0, 0.2511], ["Pd", "4i", 0, 0.5, 0.118], ["Pd", "4i", 0, 0.5, 0.3737], ["Pt", "1c", 0.5, 0.5, 0], ["Bi", "1d", 0.5, 0.5, 0.5], ["Bi", "2h", 0.5, 0.5, 0.236]], "relaxed_in": "r²SCAN", "starting_structure": "a calculated one from the Alexandria database"}, "values": {"plasma_frequency_eV": 2.27, "rms_fermi_velocity_1e5_m_per_s": 3.24, "resistivity_times_mean_free_path_1e-16_ohm_m2": 32.7, "lowest_plasma_frequency_eV": 1.78, "highest_plasma_frequency_eV": 2.48, "resistivity_times_mean_free_path_along_best_axis_1e-16_ohm_m2": 27.8, "resistivity_times_mean_free_path_along_worst_axis_1e-16_ohm_m2": 50.6}, "ground_state": {"method": "r²SCAN", "program": "dft", "energy_above_hull_meV_per_atom": 14, "magnetic_order": "none"}, "notes_on_the_results": {"notes": ["The plasma frequency is 2.48 eV in the ab plane and 1.78 along c, with a root mean square of 2.27. On their own k-mesh, these sums have 0.31 states per eV and atom at the Fermi level.", "The resistivity times λ is 27.8 × 10⁻¹⁶ Ω m² in the ab plane and 50.6 along c, with a harmonic mean of 32.7.", "The remaining notes are on the crystal's structure and ground state.", "Spin–orbit coupling takes the ground state's density of states at the Fermi level from 0.36 to 0.47 per eV per atom."]}, "run_times": {"this_property": ["r²SCAN single point with band energies, 7 runs (16 atoms, 196 k-points): from 9 s (bands at 40 k-points) to 72 s (bands at 320 k-points) on 16 vCPUs, summing to 3.8 min.", "BoltzTraP2, band interpolation and Boltzmann transport, 4 runs (16 atoms, 15 bands): from 7 s (90 irreducible k-points) to 10 s (540 irreducible k-points) on 4 vCPUs (AMD EPYC), summing to 37 s.", "Together these used 63 vCPU-minutes."]}}